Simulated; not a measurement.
{"formula": "Cs2SCl6", "space_group": "Fm-3m", "property": "Bader charges", "method": {"name": "r²SCAN+rVV10, with Bader's analysis of the density", "program": "our DFT code", "known_error": "In our tests on over 100 crystals, our DFT code's and VASP's mean charges of an element differed by 0.01 e in the median, and by about 0.3 e at most, in perchlorates, where our DFT code's match a calculation with all the electrons."}, "notes": ["A Bader charge is not an oxidation state: in a salt it's usually smaller, and in an alloy it also counts how the atoms share the space.", "Our own script averages the atoms' charges, and gives any maximum of the density on a bond between two like atoms of a non-metal or metalloid to those atoms.", "The remaining notes are on the crystal's structure and ground state.", "The gap of a halide in r²SCAN+rVV10 is typically 25 to 35% too narrow, by our tests."], "values": {"mean_charges_e": {"Cs": 0.87, "S": 0.91, "Cl": -0.44}, "mean_basin_volumes_Å3": {"Cs": 34.6, "S": 11.8, "Cl": 29.5}}, "structure": {"cell": {"a": 10.121}, "sites": [["Cs", "8c", 0.25, 0.25, 0.25], ["S", "4a", 0, 0, 0], ["Cl", "24e", 0.231, 0, 0]], "relaxed_in": "r²SCAN+rVV10", "starting_structure": "a calculated one, made by putting other elements into a structure from the Materials Project or the Crystallography Open Database and relaxing it with the learned potential PET-OMat"}, "ground_state": {"method": "r²SCAN+rVV10", "program": "our DFT code", "energy_above_hull_meV_per_atom": 0, "magnetic_order": "none"}, "run_times": {"this_property": ["Our DFT code, r²SCAN+rVV10 single point with Bader charges (9 atoms, 6×6×6 k-mesh): 22 s on 4 vCPUs (Intel Xeon)."]}}